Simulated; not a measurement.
{"formula": "LaAs2", "space_group": "Cmce", "property": "electric field gradients and quadrupole couplings", "method": {"name": "r²SCAN+rVV10", "program": "dft", "known_error": "In our tests on 74 crystals, 83 quadrupole couplings of various elements lay typically 10% from the measured ones, and within 25% four times in five, though small ones can be far off."}, "notes": ["The gradients are for atoms at rest. Vzz is the tensor's principal value of largest size. A coupling is the size of eQVzz/h, for the isotope's tabulated quadrupole moment Q (Stone, IAEA, INDC(NDS)-0833, 2021). A site's number counts its element's sites in the structure's order."], "caution": "Some of these results are doubtful; see the notes after them.", "values": {"sites": {"La": {"Vzz_1e21_V_per_m2": 2.67, "asymmetry": 0.05, "isotope": "139La", "quadrupole_coupling_size_MHz": 13.3, "highest_NQR_line_MHz": 2.85}, "As1": {"Vzz_1e21_V_per_m2": -34.3, "asymmetry": 0.04, "Vzz_axis": "along c", "isotope": "75As", "quadrupole_coupling_size_MHz": 258, "highest_NQR_line_MHz": 129}, "As2": {"Vzz_1e21_V_per_m2": 24.2, "asymmetry": 0.23, "Vzz_axis": "towards a neighbouring As", "isotope": "75As", "quadrupole_coupling_size_MHz": 182, "highest_NQR_line_MHz": 91.8}}}, "structure": {"cell": {"a": 5.875, "b": 5.718, "c": 17.74}, "sites": [["La", "8f", 0, 0.1251, 0.1109], ["As", "8e", 0.25, 0.3634, 0.25], ["As", "8f", 0, 0.1186, 0.444]], "relaxed_in": "r²SCAN+rVV10", "starting_structure": "a guess, made by putting other elements into another crystal's structure, and relaxing or resizing it with learned potentials"}, "ground_state": {"method": "r²SCAN+rVV10", "program": "dft", "energy_above_hull_meV_per_atom": 65, "magnetic_order": "none"}, "notes_on_the_results": {"notes": ["By Löwdin's projections, As1's p orbital along the axis of Vzz holds 1.44 electrons, and the two across it 0.99 each on average; As2's p orbital along the axis of Vzz holds 0.97 electrons, and the two across it 1.34 each on average. These counts move charge from anions to cations, so they compare only between sites with like neighbours, and to about 0.03 electron. In our tests such counts followed large changes of a gradient, but not always those of about 10%.", "At La, a coarser mesh of k-points may change the gradient by up to a quarter, or by 0.04 × 10²¹ V/m² where it is small.", "The remaining notes are on the crystal's structure and ground state.", "The crystal lies 65 meV per atom above another structure of this formula, one from the Materials Project in space group P2_1/c."]}, "run_times": {"this_property": ["r²SCAN+rVV10 single point with electric field gradients, 2 runs (12 atoms): 11 s (648 k-points) and 12 s (288 k-points) on 16 vCPUs (AMD EPYC).", "r²SCAN+rVV10 single point (12 atoms, 288 k-points): 18 s on 16 vCPUs (AMD EPYC).", "Together these used 11 vCPU-minutes."]}}